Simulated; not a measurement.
{"formula": "Hf6Al2N", "space_group": "Fm-3m", "property": "phonon-limited electrical resistivity", "method": {"name": "Harmonic phonons and their coupling to the electrons by linear response in r²SCAN, without spin–orbit coupling, and then the Boltzmann equation, whose result our own script scales to the converged plasma energy", "program": "dft", "known_error": "In our tests it gave 0.35 to 1.6 times the measured resistivities of 37 compounds, and typically 0.85 times."}, "notes": ["The mesh of phonons stands for a supercell 12 Å wide. The electrons' smearing of 0.4 eV, with which the phonons were calculated, can hide a weak charge-density wave. For the sums over the Fermi surface, the phonons and their coupling were interpolated onto a much denser mesh.", "In our tests on 20 superconductors, λ in r²SCAN was typically 1.5 times the value inferred from experiment."], "caution": "Some of these results are doubtful; see the notes after them.", "structure": {"cell": {"a": 8.74}, "sites": [["Hf", "24e", 0.2551, 0, 0], ["Al", "8c", 0.25, 0.25, 0.25], ["N", "4a", 0, 0, 0]], "relaxed_in": "r²SCAN", "starting_structure": "a calculated one from the Alexandria database"}, "values": {"resistivity_300K_microohm_cm": 230, "resistivity_rise_300K_percent_per_K": 0.36, "resistivity_77K_microohm_cm": 42, "resistivity_of_8nm_wire_along_best_of_three_axes_300K_microohm_cm": 250, "current_weighted_mean_free_path_300K_nm": 1.1, "drude_lifetime_300K_fs": 4.0, "electronic_thermal_conductivity_by_wiedemann_franz_300K_W_per_m_K": 3.2, "plasma_energy_eV": 2.3, "root_mean_square_fermi_speed_1e6_m_per_s": 0.2, "states_of_both_spins_at_fermi_level_per_eV_per_atom": 0.97, "electron_phonon_coupling_lambda": 1.0, "transport_electron_phonon_coupling": 0.99, "phonon_energy_below_which_half_of_the_transport_coupling_lies_meV": 12, "phonon_energy_below_which_half_of_the_resistivity_at_77K_lies_meV": 12}, "ground_state": {"method": "r²SCAN", "program": "dft", "energy_above_hull_meV_per_atom": 108, "magnetic_order": "none"}, "notes_on_the_results": {"notes": ["The density of states is averaged over much less than 0.1 eV, and a mean over that range differs from it.", "In μΩ cm, the resistivity is 1207 times the transport coupling, λ_tr, over the square of the plasma energy in eV, times 0.96 for how fully 300 K excites the phonons, and times 1.05 for the rest: the current favours the states that scatter least, and the bands change within kT of the Fermi level. The rise with temperature and the value at 77 K are by Ziman's formula, which at 77 K lay 10 to 80% above the full Boltzmann equation in our tests.", "The mean free path is so short that a real crystal's resistivity would begin to saturate, below the value given. The wire is a square one along an edge of the cubic cell, whose walls scatter every electron diffusely. Wires in other directions may differ: in our two tests on cubic metals, they gave up to 7% more in NiAl, and about twice as much in ReO₃.", "The mean free path isn't scaled to the converged plasma energy, and its convergence with the mesh for the Fermi surface wasn't checked. With an eighth of the points on the mesh for the Fermi surface, the resistivity comes out 2% lower, and the wire's differs by 2%. The full mesh's density of states is within 3% of the converged one. The phonons' own mesh wasn't refined."]}, "run_times": {"this_property": ["r²SCAN single point, 2 runs (9 atoms): 6 s (4×4×4 k-mesh) and 7 s (8×8×8 k-mesh) on 4 vCPUs.", "r²SCAN relaxation (9 atoms, 6×6×6 k-mesh, 2 steps): 6 s on 4 vCPUs (AMD EPYC).", "r²SCAN DFPT electron–phonon coupling with its ground state, Boltzmann resistivity and Eliashberg equations (9 atoms, 6×6×6 k-mesh, 2×2×2 q-mesh, 14×14×14 fine k- and q-mesh): 8.6 min on 16 vCPUs (AMD EPYC).", "Together these used 2.3 vCPU-hours."]}}